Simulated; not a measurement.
{"formula": "RuPS", "space_group": "P2_1/c", "property": "Seebeck coefficient against doping and temperature", "of": {"carriers": "holes"}, "method": {"name": "Boltzmann equation at a constant relaxation time, on r²SCAN's bands with spin–orbit coupling", "program": "The DFT code and BoltzTraP2 26.3.1", "known_error": "In our tests on 18 doped crystals with gaps under 1 eV in r²SCAN, it missed 76 measured coefficients by 24 μV/K in the median, and nine in ten by under 100."}, "notes": ["BoltzTraP2 interpolated the bands from 452 k-points that symmetry leaves distinct, and misses further points near the edges by about 1 meV.", "Each mass is that of one parabolic band with as many holes and the same conductivity or Seebeck coefficient. Those are of the holes alone, and count the undoped crystal's own among them.", "The values without an axis are for grains of all orientations side by side. In so low a symmetry the axes are the conductivity's principal ones, which are found anew at each doping and temperature.", "While one sign of carrier conducts, the coefficient depends on how the relaxation time changes with energy, and not on its length. The second set of values has scattering in proportion to the density of states, which in doped crystals missed measurements by more, nearly always falling short, and sometimes had the wrong sign.", "Doping only moves the Fermi level in the static crystal's bands, which is crude at 10²¹ per cm³. Phonon drag and polarons are left out, and whether the crystal can be so doped or so heated isn't calculated."], "caution": "Some of these results are doubtful; see the notes after them.", "structure": {"cell": {"a": 5.747, "b": 5.772, "c": 5.812, "beta": 110.7}, "sites": [["Ru", "4e", 0.226, 0.0023, 0.2073], ["P", "4e", 0.3489, 0.1216, 0.6278], ["S", "4e", 0.1646, 0.6211, 0.309]], "relaxed_in": "r²SCAN", "starting_structure": "a calculated one from the Materials Project"}, "values": {"net_doping_per_cm3": [1e+18, 1e+19, 1e+20, 1e+21], "seebeck_coefficient_microvolt_per_K": {"300 K": [527, 331, 155, 74], "600 K": [588, 456, 270, 133], "900 K": [131, 376, 340, 174]}, "seebeck_coefficient_with_scattering_by_density_of_states_microvolt_per_K": {"300 K": [464, 269, 96, 6], "600 K": [529, 362, 173, 34], "900 K": [217, 340, 235, 74]}, "seebeck_coefficient_by_axis_microvolt_per_K": {"best conducting": {"300 K": [522, 326, 147, 46], "600 K": [578, 428, 238, 93], "900 K": [96, 347, 300, 133]}, "second": {"300 K": [530, 335, 169, 114], "600 K": [665, 514, 330, 182], "900 K": [372, 505, 399, 215]}, "third": {"300 K": [567, 372, 198, 88], "600 K": [482, 503, 314, 146], "900 K": [-88, 219, 364, 185]}}, "conductivity_over_relaxation_time_1e18_per_ohm_m_s": {"300 K": [0.034, 0.34, 3.2, 25], "600 K": [0.031, 0.28, 2.7, 23], "900 K": [0.22, 0.32, 2.3, 20]}, "conductivity_over_relaxation_time_by_axis_1e18_per_ohm_m_s": {"best conducting": {"300 K": [0.075, 0.75, 6.9, 41], "600 K": [0.062, 0.56, 5.3, 34], "900 K": [0.36, 0.54, 3.7, 27]}, "second": {"300 K": [0.019, 0.19, 1.8, 24], "600 K": [0.022, 0.21, 2.1, 25], "900 K": [0.17, 0.29, 2.3, 24]}, "third": {"300 K": [0.0067, 0.068, 0.74, 11], "600 K": [0.01, 0.084, 0.87, 9.4], "900 K": [0.13, 0.14, 0.84, 8.1]}}, "undoped_seebeck_coefficient_microvolt_per_K": {"600 K": 132, "900 K": 85}, "undoped_seebeck_coefficient_with_scattering_by_density_of_states_microvolt_per_K": {"600 K": 338, "900 K": 187}, "undoped_seebeck_coefficient_by_axis_microvolt_per_K": {"best conducting": {"600 K": 187, "900 K": 46}, "second": {"600 K": 331, "900 K": 338}, "third": {"600 K": -234, "900 K": -121}}, "undoped_conductivity_over_relaxation_time_1e18_per_ohm_m_s": {"600 K": 0.012, "900 K": 0.21}, "undoped_conductivity_over_relaxation_time_by_axis_1e18_per_ohm_m_s": {"best conducting": {"600 K": 0.022, "900 K": 0.35}, "second": {"600 K": 0.0077, "900 K": 0.16}, "third": {"600 K": 0.0074, "900 K": 0.13}}, "undoped_carriers_of_each_sign_per_cm3": {"600 K": 2.6e+17, "900 K": 5.3e+18}, "fermi_level_below_the_valence_band_top_eV": {"300 K": [-0.09, -0.03, 0.05, 0.2], "600 K": [-0.25, -0.13, 0.0, 0.17], "900 K": [-0.31, -0.25, -0.09, 0.13]}, "conductivity_mass_in_electron_masses": {"300 K": [0.83, 0.84, 0.89, 1.1], "600 K": [0.99, 1.0, 1.0, 1.2], "900 K": [1.2, 1.2, 1.2, 1.4]}, "seebeck_mass_in_electron_masses": {"300 K": [1.3, 1.3, 1.4, 2.5], "600 K": [1.7, 1.7, 1.9, 2.6], "900 K": [2.2, 2.2, 2.2, 2.5]}, "highest_power_factor_over_relaxation_time_1e10_W_per_m_K2_s": {"300 K": 14, "600 K": 40, "900 K": 60}, "doping_at_that_power_factor_per_cm3": {"300 K": 1e+21, "600 K": 1e+21, "900 K": 1e+21}, "seebeck_coefficient_at_that_power_factor_microvolt_per_K": {"300 K": 74, "600 K": 133, "900 K": 174}, "with_a_coefficient_of_at_least_100_microvolt_per_K": {"highest_power_factor_over_relaxation_time_1e10_W_per_m_K2_s": {"300 K": 9.1}, "doping_at_that_power_factor_per_cm3": {"300 K": 3e+20}, "seebeck_coefficient_at_that_power_factor_microvolt_per_K": {"300 K": 100}}, "gap_of_these_bands_eV": 0.68}, "ground_state": {"method": "r²SCAN", "program": "dft", "energy_above_hull_meV_per_atom": 92, "magnetic_order": "none"}, "notes_on_the_results": {"notes": ["The undoped crystal's own electrons and holes change the coefficient by 10 μV/K or more up to 10¹⁸ per cm³ at 600 K and up to 10¹⁹ at 900 K, and the second set's often at heavier doping and lower temperature too. Those values hang on the gap, and on giving electrons and holes the same relaxation time. r²SCAN usually makes a gap too narrow. HSE06 gives these bands a gap of 1.23 eV.", "The bands have a gap of 0.68 eV, against a gap of 0.69 eV without spin–orbit coupling.", "Within 0.3 eV of their top, the valence bands have maxima at the zone-boundary point k = (0.5, 0, 0) (one valley), at the zone-boundary point k = (0, 0.5, 0.5) (one valley, 0.11 eV lower) and at the zone-boundary point k = (0, 0.5, 0.5) (one valley, 0.15 eV lower). Here k is in the reciprocal axes of the conventional cell. Valleys with a barrier of under 15 meV between them count as one.", "The undoped values hang on the gap, and the coefficient above all on the assumption that electrons and holes have the same relaxation time. At 300 K the gap is too wide for the sums to give them.", "The highest power factor is sought among the dopings of 10¹⁷ to 10²¹ per cm³ that give the coefficient the carriers' own sign, and leave the Fermi level within 0.5 eV of the gap. At 300, 600 and 900 K it is still rising at one of those limits. At 300 K its coefficient is under 100 μV/K in size, so the carriers' own conduction of heat would leave a poor thermoelectric.", "The remaining notes are on the crystal's structure and ground state.", "The crystal lies 92 meV per atom above another structure of this formula, one from our own calculations in space group P2_1/c too but with its atoms arranged differently.", "At its size, the gap in r²SCAN is typically 20 to 40% too narrow, by our tests, and can be under half the real one."]}, "run_times": {"this_property": ["r²SCAN+SOC single point with band energies, 3 runs (12 atoms, 96 k-points): from 19 s (bands at 78 k-points) to 45 s (bands at 298 k-points) on 16 vCPUs (AMD EPYC), summing to 92 s.", "BoltzTraP2, band interpolation and Boltzmann transport (12 atoms, 10 bands, 452 irreducible k-points): 6 s on 4 vCPUs (AMD EPYC).", "BoltzTraP2, band interpolation and search for valleys (12 atoms, 10 bands, 452 irreducible k-points): 4 s on 4 vCPUs (AMD EPYC).", "Together these used 25 vCPU-minutes."]}}